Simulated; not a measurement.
{"formula": "Cu2MoS4", "space_group": "P-42m", "property": "point defect", "of": {"defect": "P on S's site"}, "method": {"name": "r²SCAN+rVV10 supercell at one k-point, searched from several starting structures in PBEsol, corrected for its size, and set against HSE06's band edges", "program": "VASP 6.6.1, with our DFT code for the band edges and the permittivity, and pydefect 0.10.1 for the correction", "known_error": "Twenty-four acceptors' levels were 0.26 eV from measured ones on average, and mostly too deep; formation energies were 0.5 eV off for Schottky and Frenkel pairs, nearly all in halides, and a like calculation of neutral oxygen vacancies was 0.8 eV off."}, "notes": ["Charges from +1 to −1 were calculated, in a supercell of 56 atoms whose images lie 10.7 Å apart. There, at one mean-value k-point, away from Γ, VASP relaxed eight defect structures with PBEsol, and then, with r²SCAN+rVV10, the best at each charge that the defect held. A relaxation stops, often at its first step in the second functional, once it is predicted to gain under 4 meV more in the first or 8 meV in the second, and that gain is counted. One that runs out of steps may have up to 50 meV left. The size correction (after Kumagai and Oba) uses a static permittivity of 5.0 to 7.7 by axis.", "The remaining notes are on the crystal's structure and ground state.", "r²SCAN+rVV10 puts Cu's and Ag's filled d levels too high, so such a compound's gap is typically 0.6 to 1.1 eV too narrow, and can close."], "caution": "Some of these results are doubtful; see the notes after them.", "structure": {"cell": {"a": 5.36, "c": 5.166}, "sites": [["Cu", "2e", 0.5, 0, 0], ["Mo", "1a", 0, 0, 0], ["S", "4n", 0.2404, 0.2404, 0.2494]], "relaxed_in": "r²SCAN+rVV10", "starting_structure": "a calculated one from the Alexandria database"}, "values": {"host_band_gap_eV": 1.83, "stable_charges": [1, 0, -1], "transition_levels": [{"charges": "+1/0", "above_valence_band_eV": 0.23, "below_conduction_band_eV": 1.6}, {"charges": "0/-1", "above_valence_band_eV": 1.19, "below_conduction_band_eV": 0.63}], "formation_energy_with_fermi_level_at_valence_band_top_eV": {"+1": 1.9, "0": 2.13, "-1": 3.32}, "formation_energy_with_fermi_level_in_mid_gap_eV": 2.13, "growth_for_these_energies": {"favours_the_defect": "most", "chemical_potentials_from_elements_at_0_K_eV": {"P": -0.85, "S": -0.41}, "in_equilibrium_with": ["the phases into which the crystal would decompose, in its place", "solid CuS from our own calculations", "solid Cu₃S₂ (structure by analogy)", "solid Cu₃PS₄ from the Materials Project"]}, "unpaired_electrons": {"+1": 0, "0": 1, "-1": 0}, "capture_of_a_carrier": {"charge_before": -1, "captures": "hole", "zero_phonon_line_eV": 1.19, "relaxation_energy_eV": 0.09, "mean_phonon_energy_meV": null, "huang_rhys_factor": null, "classical_barrier_to_nonradiative_capture_eV": null, "emission_peak_if_radiative_eV": 1.11, "emission_width_at_300_K_eV": 0.16}}, "ground_state": {"method": "r²SCAN+rVV10", "program": "our DFT code", "energy_above_hull_meV_per_atom": 75, "magnetic_order": "none"}, "notes_on_the_results": {"notes": ["Aligned by the mean electrostatic potential, HSE06's valence-band top lies 0.49 eV below r²SCAN+rVV10's, and its conduction-band bottom 0.18 eV above r²SCAN+rVV10's, whose gap is 1.16 eV with the supercell's settings. Unless it is said below, a deep level stays put while those edges move, so its depth changes by that edge's shift.", "At a charge of −1, it has 1 Mo at 2.24 Å and 2 Cu at 2.30 Å, where S had 1 Mo at 2.23 Å and 2 Cu at 2.29 Å. At a charge of 0, with one unpaired electron and 59% of the atoms' spin on one P, one S and two Cu, it has 2 Cu at 2.27 Å and 1 Mo at 2.28 Å, where S had 1 Mo at 2.23 Å and 2 Cu at 2.29 Å. At a charge of +1, it has 2 Cu at 2.25 Å and 1 Mo at 2.31 Å, where S had 1 Mo at 2.23 Å and 2 Cu at 2.29 Å.", "These energies put the crystal 75 meV per atom above its competing phases of other formulas, so it is taken as level with them, which narrows the chemical potentials' range or fixes them.", "At a charge of −1 the defect can capture a hole from the valence-band top, which frees 1.19 eV. The atoms then move, by 1.6 amu^½ Å in mass-weighted distance, and give 0.09 eV to phonons, so the emission peaks at 1.11 eV. They relax too little within the cell for the phonons' energy to be told from noise, but by a classical estimate the band is 0.16 eV wide at half its height at 300 K. As it came, that energy is 32 meV, for a Huang–Rhys factor of 2.8, which is only for information. The two states' parabolas cross 3.5 eV up, which is the classical barrier to capture without light. Any error in HSE06's gap passes into these energies. With so little relaxation the barrier can't be told from noise either. In our tests in GaN, this method's emission peaks were 0.15 to 0.9 eV too low.", "These further numbers aren't settled. At a charge of 0 the search for a trapped hole found one that is bound by 1.07 eV, but only 18% of it lies on its leading atom. The distortion that traps the hole costs 0.09 eV, so that its light would peak at 0.67 eV.", "No growth is in equilibrium with so unstable a crystal. Its own atoms' chemical potentials are on average 0.08 eV higher than those that are used, and one element's may be many times that, which would shift the formation energies, but not the levels.", "The level (+1/0) lies inside r²SCAN's own valence band, and would leave the gap if it moved with that edge to HSE06's. Only the nearest neighbours are listed, so longer bonds may be left out.", "The remaining notes are on the crystal's structure and ground state.", "Another structure of this formula, one built by analogy with a form of Cu₂WS₄, in space group I-42m, lies 7 meV per atom below the crystal."]}, "run_times": {"this_property": ["Our DFT code, r²SCAN single point, 2 runs (7 atoms): 6 s (54 k-points) and 12 s (250 k-points) on 4 vCPUs (AMD EPYC).", "Our DFT code, r²SCAN single point with band energies, 2 runs (7 atoms, 54 k-points): 8 s (bands at 62 k-points) and 10 s (bands at 24 k-points) on 4 vCPUs (AMD EPYC).", "Our DFT code, HSE06 single point with band energies (7 atoms, 108 k-points, bands at 7 k-points): 61 s on 16 vCPUs (AMD EPYC).", "Our DFT code, r²SCAN single point with band energies (7 atoms, 128 k-points, bands at 4 k-points): 7 s on 4 vCPUs (Intel Xeon).", "Our DFT code, r²SCAN DFPT Γ-point phonons, permittivity and Born charges with their ground state (7 atoms, 96 k-points, further k-points of its own for the field's response): 15 s on 16 vCPUs (AMD EPYC).", "pydefect, finite-size charge corrections, 14 runs: 2 to 4 s each on 4 vCPUs (AMD EPYC), summing to 33 s.", "Its runs, timed or not, include those on the perfect crystal, and any on an element, but not those behind its hull of competing phases."]}}